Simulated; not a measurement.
{"formula": "Y5SbP4", "space_group": "R-3m", "property": "electron–phonon coupling and superconductivity", "method": {"name": "Harmonic phonons and their coupling to the electrons by linear response in r²SCAN, without spin–orbit coupling, and then the isotropic Eliashberg equations, with an assumed μ* of 0.13, the conventional value (arXiv:cond-mat/9604124), which we take at the phonons' root mean square energy", "program": "dft", "known_error": "In our tests on 39 superconductors it gave 0.3 to 5.5 times the measured transition temperature, and typically 1.3 times, on 20 its λ was typically 1.5 times the value inferred from experiment, and a few metals that hardly superconduct, or don't, got transitions of up to 12 K."}, "notes": ["The mesh of phonons stands for a supercell 16 Å wide. The electrons' smearing of 0.4 eV, with which the phonons were calculated, can hide a weak charge-density wave. For the sums over the Fermi surface, the phonons and their coupling were interpolated onto a much denser mesh.", "With an eighth of the points on the mesh for the Fermi surface, λ comes out within 1%. The full mesh's density of states is within 3% of the converged one. The phonons' own mesh wasn't refined. At q = (0, 0, 1.5) and q = (0.5, 0, 0.5) in the reciprocal axes of the cell that is given, where a distortion would double the primitive cell, the phonons are merely interpolated, so an instability there could be missed.", "A transition temperature of zero means that none was found down to 0.1 K."], "structure": {"cell": {"a": 4.062, "c": 50.703}, "sites": [["Y", "3a", 0, 0, 0], ["Y", "6c", 0, 0, 0.2059], ["Y", "6c", 0, 0, 0.3971], ["Sb", "3b", 0, 0, 0.5], ["P", "6c", 0, 0, 0.0966], ["P", "6c", 0, 0, 0.3012]], "relaxed_in": "r²SCAN", "starting_structure": "a calculated one, made by putting other elements into a structure from the Materials Project or the Crystallography Open Database and relaxing it with the learned potential PET-OMat"}, "values": {"electron_phonon_coupling_lambda": 0.16, "lambda_by_the_element_that_moves": {"Y": 0.08, "Sb": 0.02, "P": 0.05}, "three_lowest_branches_share_of_lambda_percent": 22, "most_strongly_coupled_share_of_the_zone_that_gives_half_of_lambda_percent": 20, "superconducting_temperature_K": 0.0, "superconducting_temperature_at_other_mu_star_K": {"0.10": 0, "0.16": 0}, "superconducting_temperature_anisotropic_K": 0.0, "sommerfeld_coefficient_with_phonon_enhancement_mJ_per_K2_per_mol_of_formula_units": 3.9, "states_of_both_spins_at_fermi_level_per_eV_per_atom": 0.14, "plasma_energy_eV": 2.3, "root_mean_square_fermi_speed_1e6_m_per_s": 0.58, "coupling_weighted_logarithmic_mean_phonon_energy_meV": 17, "coupling_weighted_root_mean_square_phonon_energy_meV": 23, "lambda_times_mean_square_phonon_energy_meV2": 81, "phonon_energy_below_which_half_of_lambda_lies_meV": 18, "highest_phonon_energy_meV": 39}, "ground_state": {"method": "r²SCAN", "program": "dft", "energy_above_hull_meV_per_atom": 20, "magnetic_order": "none"}, "run_times": {"this_property": ["r²SCAN single point, 2 runs (10 atoms): 7 s (49 k-points) and 15 s (400 k-points) on 4 vCPUs (Intel Xeon).", "r²SCAN relaxation (10 atoms, 196 k-points, 4 steps): 11 s on 16 vCPUs (Intel Xeon).", "r²SCAN DFPT electron–phonon coupling with its ground state, Boltzmann resistivity and Eliashberg equations (10 atoms, 128 k-points, 16-point q-mesh, 3,456-point fine k- and q-mesh): 21 min on 60 vCPUs (Intel Xeon).", "Together these used 21 vCPU-hours."]}}